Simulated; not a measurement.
{"formula": "Y2Au3Si2", "space_group": "C2/m", "property": "Bader charges", "method": {"name": "r²SCAN, with Bader's analysis of the density", "program": "our DFT code", "known_error": "In our tests on over 100 crystals, our DFT code's and VASP's mean charges of an element differed by 0.01 e in the median, and by about 0.3 e at most, in perchlorates, where our DFT code's match a calculation with all the electrons."}, "notes": ["Sites are numbered by element in the order of the structure's list, and are given only where an element's atoms differ by 0.05 e or more.", "A Bader charge is not an oxidation state: in a salt it's usually smaller, and in an alloy it also counts how the atoms share the space.", "Our own script averages the atoms' charges, and gives any maximum of the density on a bond between two like atoms of a non-metal or metalloid to those atoms.", "Electrons between the atoms, as in an electride, count as an atom's unless the density has a maximum there.", "The values leave out spin–orbit coupling."], "structure": {"cell": {"a": 10.317, "b": 4.027, "c": 7.196, "beta": 115.33}, "sites": [["Y", "4i", 0.3604, 0, 0.2241], ["Au", "2a", 0, 0, 0], ["Au", "4i", 0.1223, 0, 0.4454], ["Si", "4i", 0.353, 0, 0.8]], "relaxed_in": "r²SCAN", "starting_structure": "a calculated one from the Alexandria database"}, "values": {"mean_charges_e": {"Y": 1.72, "Au": -0.99, "Si": -0.24}, "charges_of_unlike_sites_e": {"Au1": -1.23, "Au2": -0.86}, "mean_basin_volumes_Å3": {"Y": 15.2, "Au": 23.2, "Si": 17.5}}, "ground_state": {"method": "r²SCAN", "program": "our DFT code", "energy_above_hull_meV_per_atom": 113, "magnetic_order": "none"}, "run_times": {"this_property": ["Our DFT code, r²SCAN single point with Bader charges (7 atoms, 735 k-points): 5 s on 16 vCPUs (AMD EPYC)."]}}